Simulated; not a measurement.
{"formula": "SrSAt", "space_group": "C2/m", "property": "electric field gradients and quadrupole couplings", "method": {"name": "r²SCAN+rVV10", "program": "dft", "known_error": "In our tests on 74 crystals, 83 quadrupole couplings of various elements lay typically 10% from the measured ones, and within 25% four times in five, though small ones can be far off."}, "notes": ["The gradients are for atoms at rest. Vzz is the tensor's principal value of largest size. A coupling is the size of eQVzz/h, for the isotope's tabulated quadrupole moment Q (Stone, IAEA, INDC(NDS)-0833, 2021).", "Spin–orbit coupling is left out, which can move the gradients at and beside At. In our tests it moved some heavy elements' by next to nothing, and Bi's in Bi₂Se₃ by over half.", "We haven't compared a gradient at At with measurement, so the known error doesn't cover it.", "The remaining notes are on the crystal's structure and ground state.", "Nearly all the compounds of At from which the hull is built are copies of like elements' compounds, so a missing competing phase is likelier than usual.", "Spin–orbit coupling, left out unless a result names it, is strong in At. In our r²SCAN tests it raised four astatides' formation energies by 0.2 eV per At atom, lowered KAtF₄'s by as much, and narrowed the astatides' gaps by up to 0.9 eV.", "The gap in r²SCAN+rVV10 is typically 20 to 30% too narrow, by our tests.", "With spin–orbit coupling a gap in r²SCAN+rVV10 is usually too narrow, so it needn't be nearer the real one than the gap without."], "caution": "Some of these results are doubtful; see the notes after them.", "structure": {"cell": {"a": 7.789, "b": 5.206, "c": 11.252, "beta": 104.46}, "sites": [["Sr", "4i", 0.1681, 0, 0.3247], ["S", "4i", 0.4377, 0, 0.5747], ["At", "4i", 0.2568, 0, 0.8482]], "relaxed_in": "r²SCAN+rVV10", "starting_structure": "a guess, made by putting other elements into another crystal's structure, with its cell estimated from like compounds, by learned potentials and a fit to DFT's volumes"}, "values": {"sites": {"Sr": {"Vzz_1e21_V_per_m2": 2.6, "asymmetry": 0.33, "isotope": "87Sr", "quadrupole_coupling_size_MHz": 19.2, "highest_NQR_line_MHz": 3.17}, "S": {"Vzz_1e21_V_per_m2": 26.6, "asymmetry": 0.06, "Vzz_axis": "towards a neighbouring S", "isotope": "33S", "quadrupole_coupling_size_MHz": 44.7, "highest_NQR_line_MHz": 22.3}, "At": {"Vzz_1e21_V_per_m2": -8.25, "asymmetry": 0.84}}}, "ground_state": {"method": "r²SCAN+rVV10", "program": "dft", "energy_above_hull_meV_per_atom": 27, "magnetic_order": "none"}, "notes_on_the_results": {"notes": ["By Löwdin's projections, S's p orbital along the axis of Vzz holds 1.06 electrons, and the two across it 1.74 each on average. These counts move charge from anions to cations, so they compare only between sites with like neighbours, and to about 0.03 electron. In our tests such counts followed large changes of a gradient, but not always those of about 10%.", "Where the asymmetry is near 1, Vzz's sign and axis say little."]}, "run_times": {"this_property": ["r²SCAN+rVV10 single point with electric field gradients (6 atoms, 192 k-points): 24 s on 4 vCPUs (Intel Xeon).", "r²SCAN+rVV10 single point (6 atoms, 192 k-points): 47 s on 4 vCPUs (Intel Xeon).", "Together these used 4.7 vCPU-minutes."]}}